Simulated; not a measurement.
{"step": "O–H → H on another O, sought towards the channel's middle, in a cell of charge +1", "site": "one of the stack's own O atoms", "place": "5.4 Å into the amorphous Al₂O₃ from interface 2, β-Ga₂O₃(-201) over amorphous Al₂O₃", "stack": "amorphous Al₂O₃ on β-Ga₂O₃(-201)", "series": ["a proton's hop in amorphous Al₂O₃, towards the channel's middle, in a stack of amorphous Al₂O₃ on β-Ga₂O₃(-201), by its depth at interface 2, β-Ga₂O₃(-201) over amorphous Al₂O₃"], "model": "The clean cell has 270 atoms and is 10.6 × 10.6 Å in the plane. It repeats 14 Å of β-Ga₂O₃ and 11 Å of amorphous Al₂O₃, with no vacuum. The periodic stack has 14 Å of β-Ga₂O₃(-201), at its own lattice, and 11 Å of amorphous Al₂O₃, with two abrupt interfaces and no hydrogen. The glass was melted and quenched between the crystal's faces, with springs to keep the crystal whole, on the learned potential NEP89, and then annealed on the learned potential PET-MAD, while a restraint kept the layers from polarising along the normal. This one was chosen from 8 that r²SCAN relaxed, by their energies, gaps, built-in fields and odd coordinations. r²SCAN aged it by keeping whichever of 350 local disturbances lowered it, and relaxed its atoms and its period. It keeps a mean in-plane tension of 4 GPa, the interfaces' own included. It is one model of many possible local structures. The Al₂O₃ has partly ordered, following the crystal, with its O in five planes, so it is no true glass, though its band edges are taken as the glass's.", "method": "Plane-wave PAW DFT in our DFT code, with waves that fade out about a cutoff of 510 eV and end at 561, the one k-point (¼, ¼, ¼) and 0.01 eV of Gaussian smearing. A model of springs sketched routes for this step, with its possible partners and the sides from which they meet. A learned potential followed those, and proposed 3 routes. The meta-GGA r²SCAN took a single point at each one's top, and relaxed the ends of the lowest 2, with all atoms free in a fixed lattice. It ran a climbing-image nudged elastic band of five inner images on 1 of them. The screened hybrid HSE06 then relaxed that route's ends and band again. The values in the double range-separated hybrid HISS are single points on HSE06's structures. A charge's periodic images are removed by this study's own solution of Komsa and Pasquarello's model for layered dielectrics. A band edge is the bulk's in the same functional, lined up by the potential in its layer. Every functional's start, top and end were solved with a search for lower electronic states. This is one step at one site of one model, and another mechanism can be lower. The energies have no vibrations, tunnelling or temperature.", "known_errors": "Against 10 measured activation energies of H₂'s reaction with dangling bonds and of the H's loss, with zero-point terms, HSE06 was 0.35 eV off on average (16% of their size). That missed our marks, but beat predicting no change between like cases. The others' mean misses were: HISS 0.36 eV (17%), r²SCAN 0.39 eV (18%). At the Si and Ge of a channel, its barriers counted from H₂ in the gas were on average 0.33 eV too low (21%), and its energies to free an H atom 0.48 eV too high (18%). Some of the measured barriers count from H₂ dissolved in the oxide, which could move that first error by 0.1 eV (6%) either way. Those are all in Si, SiGe, SiC or SiO₂, and no other material's, passivant's or step's energy was checked. In 162 cases drawn at random, a wider search from another seed found a top over 0.1 eV lower in r²SCAN for 11, by up to 1.05 eV (65% of its barrier). In 124 cases, VASP's r²SCAN barrier on the same structures differed by 0.01 eV on average (0.9%).", "notes": ["In r²SCAN another route's start, with the reactants placed otherwise, lies 0.48 eV under this one's, so the barrier from there is that much higher.", "In r²SCAN another route's end, with the products placed otherwise, lies 1.40 eV under this one's, so the barrier from there is that much higher."], "conventions": "The reaction energy is the end's less the start's. Each is this route's own local minimum, with the reactants or the products side by side, and their lowest form can lie well under it. Atoms keep their numbers in the clean stack, but for added ones and the site's own H, which follow those, and z runs across the layers. Each near atom is given in one periodic image, so a bond may cross the cell's edge. An IAO charge is an atom's charge in our DFT code's intrinsic atomic orbitals. This thin cell's gap is wider than the bulk's, so it can hold a carrier on atoms that it would leave in a thick layer.", "bonds_in_HSE06": {"broken": ["O222–H271"], "formed": ["Al164–O222", "O218–H271"]}, "barrier_eV": {"HSE06": 0.56, "HISS": 0.7, "r²SCAN": 0.51}, "reverse_barrier_eV": {"HSE06": 0.15, "HISS": 0.19, "r²SCAN": 0.15}, "reaction_energy_eV": {"HSE06": 0.4, "HISS": 0.51, "r²SCAN": 0.36}, "agreement_of_the_functionals": {"spread_of_the_barrier": "0.19 eV, or 34% of HSE06's barrier", "all_give_the_reaction_energy_one_sign": true}, "paths": {"HSE06": {"distance_along_it_angstrom": [0.0, 0.35, 0.71, 1.09, 1.41, 1.68, 2.02], "uncorrected_energy_eV": [0.0, 0.03, 0.12, 0.31, 0.55, 0.46, 0.4], "lengths_angstrom": {"Al164–O222": [2.78, 2.71, 2.59, 2.39, 2.3, 2.19, 2.04], "O218–H271": [2.33, 2.18, 1.9, 1.57, 1.19, 1.03, 1.0], "O222–H271": [0.99, 0.99, 0.98, 1.03, 1.28, 1.57, 1.76]}}, "r²SCAN": {"distance_along_it_angstrom": [0.0, 0.35, 0.74, 1.09, 1.41, 1.74, 2.0], "uncorrected_energy_eV": [0.0, 0.03, 0.13, 0.3, 0.51, 0.4, 0.37], "lengths_angstrom": {"Al164–O222": [2.76, 2.69, 2.55, 2.37, 2.26, 2.12, 2.03], "O218–H271": [2.34, 2.19, 1.89, 1.58, 1.21, 1.03, 1.0], "O222–H271": [1.0, 0.99, 0.99, 1.03, 1.28, 1.61, 1.78]}}}, "hydrogen's_vibrations_in_r²SCAN": {"moving_atoms_with_all_others_held": ["H271"], "harmonic_modes_per_cm": {"start": [1056, 1087, 2922], "top": ["627i", 1344, 1589], "end": [929, 1280, 2982]}, "zero_point_energy_to_add_eV": {"barrier": {"H": -0.132, "D": -0.093}, "reverse_barrier": {"H": -0.14, "D": -0.099}, "reaction_energy": {"H": 0.008, "D": 0.006}}}, "rates": {"about": "Estimates as (kT/h) exp(−barrier/kT), with any zero-point term above, and with no entropy or tunnelling. They are for atoms that already lie as at that end, so the supply of a reactant isn't in them. A barrier under 0.15 eV has none, nor has a path with no top between its ends, or an end that is held or that lies over a dip. The isotope ratio is from the harmonic partition functions of the modes above. An error of 0.1 eV is a factor of 18 at 125 °C, and of 6 at 400 °C.", "forward at 125 °C": {"log10_per_second": {"HSE06": 7.5, "HISS": 5.7, "r²SCAN": 8.1}, "spread_in_decades": 2.4, "rate_over_that_with_D_for_every_moving_H": 3.3}, "forward at 400 °C": {"log10_per_second": {"HSE06": 9.9, "HISS": 8.9, "r²SCAN": 10.3}, "spread_in_decades": 1.4, "rate_over_that_with_D_for_every_moving_H": 2.1}}, "electrons_in_HSE06": {"gap of β-Ga₂O₃, eV": 4.19, "start": {"iao_charges": {"H271": 0.37, "O218": -0.9, "O222": -0.77}}, "top": {"iao_charges": {"H271": 0.37, "O218": -0.8, "O222": -0.83}}, "end": {"iao_charges": {"H271": 0.38, "O218": -0.73, "O222": -0.88}}}, "ends_in_HSE06": {"start": [{"atom": "H271", "bonds_angstrom": {"O222": 0.992}}, {"atom": "O218", "bonds_angstrom": {"Al198": 1.742, "Al168": 1.835, "Al151": 1.848}, "bond_angles_degrees": [95.7, 118.9, 144.1]}, {"atom": "O222", "bonds_angstrom": {"H271": 0.992, "Al177": 1.768, "Al155": 1.811}, "bond_angles_degrees": [97.8, 109.7, 132.4]}], "end": [{"atom": "H271", "bonds_angstrom": {"O218": 0.995}}, {"atom": "O218", "bonds_angstrom": {"H271": 0.995, "Al198": 1.823, "Al168": 2.007, "Al151": 2.036}, "bond_angles_degrees": [84.9, 88.3, 89.4, 102.7, 120.9, 148.9]}, {"atom": "O222", "bonds_angstrom": {"Al177": 1.774, "Al155": 1.801, "Al164": 2.044}, "bond_angles_degrees": [100.7, 116.5, 142.5]}]}, "near_atoms_in_HSE06_angstrom": {"start": {"H271": [0.15, -0.35, -0.69], "O218": [0.42, 0.71, 1.36], "O222": [-0.61, -0.49, -1.33], "O259": [1.75, -0.09, -0.48], "Al168": [1.18, 1.65, -0.02], "Al177": [-2.14, -0.47, -0.44], "Al151": [1.73, -0.59, 1.44], "Al198": [-1.2, 1.11, 1.86], "O227": [-2.27, 1.07, 0.42], "Al164": [1.81, -1.83, -1.06], "Al155": [0.03, 0.53, -2.69], "O215": [0.42, 1.94, -1.71], "O257": [1.76, -2.26, 0.65], "O206": [-2.28, -1.8, 0.62], "O247": [0.29, 3.21, 0.43], "O238": [-1.77, -0.25, 2.82], "O229": [1.42, -1.27, 3.07], "O249": [0.65, -3.13, -1.67], "O245": [2.58, 2.52, 0.71], "O205": [-3.48, -0.77, -1.48], "O262": [1.31, -0.18, -3.65], "O263": [-1.11, 0.54, -3.97]}, "top, those over 0.1 Å from the start": {"H271": [0.0, 0.0, 0.0], "O218": [0.3, 0.52, 1.03], "O222": [-0.37, -0.51, -1.12], "O259": [2.09, 0.04, -0.44], "Al168": [1.34, 1.68, -0.12], "Al177": [-2.04, -0.55, -0.51], "Al151": [1.89, -0.58, 1.36], "O227": [-2.26, 1.02, 0.33], "Al164": [1.62, -1.67, -1.11], "Al155": [0.04, 0.49, -2.59], "O229": [1.46, -1.2, 3.0], "O205": [-3.41, -0.81, -1.53]}, "end, those over 0.1 Å from the start": {"H271": [0.07, 0.04, 0.35], "O218": [0.32, 0.56, 1.16], "O222": [-0.31, -0.63, -1.24], "O259": [2.07, 0.06, -0.37], "Al168": [1.36, 1.7, -0.13], "Al177": [-1.95, -0.6, -0.57], "Al151": [1.98, -0.6, 1.37], "Al198": [-1.29, 1.11, 1.8], "O227": [-2.2, 1.0, 0.28], "Al164": [1.47, -1.64, -1.11], "O257": [1.68, -2.2, 0.58], "O229": [1.51, -1.2, 3.01], "O249": [0.56, -3.19, -1.7], "O205": [-3.38, -0.81, -1.54]}}, "run_times": ["r²SCAN relaxation in our DFT code (270 atoms): 60 s on 16 vCPUs (AMD EPYC).", "r²SCAN single point with a search for lower states in our DFT code, 4 runs (270 to 271 atoms): 108 to 456 s each on 16 vCPUs (AMD EPYC, Intel Xeon).", "sketches of the reaction's routes from a model of springs: 4 s on 2 vCPUs (Intel Xeon).", "searches for saddles and their ends with a learned potential, and not DFT (271 atoms): 18 s on one shared H100.", "r²SCAN single point in our DFT code, 3 runs (271 atoms): 35 to 87 s each on 16 vCPUs (AMD EPYC).", "r²SCAN relaxation of a reaction's end in our DFT code, 4 runs (271 atoms): 59 to 126 s each on 16 vCPUs (AMD EPYC, Intel Xeon, Intel Xeon 6975P-C).", "r²SCAN elastic band in our DFT code (271 atoms): 970 s on 16 vCPUs (AMD EPYC 9755).", "HSE06 relaxation in our DFT code (270 atoms): 278 s on 16 vCPUs (AMD EPYC).", "HSE06 single point with a search for lower states in our DFT code (270 atoms): 558 s on 32 vCPUs (AMD EPYC).", "HSE06 relaxation of a reaction's end in our DFT code, 2 runs (271 atoms): 384 to 447 s each on 16 vCPUs (Intel Xeon).", "HSE06 elastic band in our DFT code (271 atoms): 2,298 s on 32 vCPUs (Intel Xeon).", "HSE06 single point with a search for lower states in our DFT code, 3 runs (271 atoms): 36 to 37 s each on one H100.", "HISS single point with a search for lower states in our DFT code, 3 runs (271 atoms): 53 to 59 s each on one H100.", "HISS single point with a search for lower states in our DFT code (270 atoms): 734 s on 32 vCPUs (AMD EPYC).", "r²SCAN displacements of hydrogen in our DFT code, 3 runs (271 atoms): 186 to 284 s each on 16 vCPUs (Intel Xeon)."]}